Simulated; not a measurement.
{"material": "amorphous Ga₀.₈Ti₀.₂O₁.₁₆N₀.₂₉ on SiGe₃", "family": "amorphous insulators on silicon, germanium and other cubic channels", "design": {"channel": "SiGe3", "host": "Ga", "guest": "Ti", "share": 0.2, "nitrogen": 0.2}, "what": "one periodic stack of amorphous Ga₀.₈Ti₀.₂O₁.₁₆N₀.₂₉ and SiGe₃(001), with two interfaces", "formula": "Ga48Ti12Ge64N20O82Si24", "method": "A stack is periodic, with two abrupt interfaces on SiGe₃(001), and has no native oxide, interlayer, hydrogen or fixed charge. The insulator has just enough extra anions to take the electrons of the faces' cut bonds. The channel is an unstrained, ordered cell of eight atoms, and not a random alloy. The insulator was melted and quenched between the faces by the learned potential PET-MAD, with every mass set to 25 u, under restraints that keep the channel whole, its back bonds free of anions, the anions apart and the film unpolarised. Then r²SCAN relaxed it for up to about eight steps at one k-point, with the channel's inner planes held, and lined up the two sides by the potentials at their atoms. The insulator's edges are medians over 6 cells of the glass alone, which PET-MAD quenched and r²SCAN relaxed. They are from PBE0 with 1/ε∞ of exact exchange, in one snapshot of PET-MAD's zero-point and 300 K vibrations. The channel's edges are HSE06's at r²SCAN's lattice, with the valence edge raised as spin–orbit coupling raises r²SCAN's. The code is our DFT code, but for the channel's lattice and spin–orbit shift and the glass's ε∞, which are VASP's.", "check_against_measurements": {"summary": "This method failed its check, against internal photoemission from one group on 12 channels and photoemission from seven groups on silicon. Between channels, a change in the insulator's conduction edge over the channel's valence edge was 0.68 eV off (root mean square), where 0.5 was allowed and predicting no change gives 0.70. A change of insulator was 0.69 eV off for electrons, against 0.64, and 0.87 for holes, against 0.92. Without silica, both were about twice as far off as predicting no change. Against internal photoemission, the conduction edges of insulators other than silica lay 0.5 eV too low on silicon, on average, and 0.5 eV too high on germanium. Barriers for holes were 0.7 eV too high on average, and Al₂O₃'s and HfO₂'s on silicon 0.9 to 2.3 eV too high. Nine of the alloy channels weren't compared, SiGe among them. The channel's gap, which the barrier for electrons subtracts, is unchecked, as are the density, the permittivity and the bonds.", "properties": {}}, "caveats": ["The potential feels no long-range field, and it sets where the ions near the interface end up, and so the interface's dipole. Melting eight pairs again in r²SCAN moved their mean barriers by up to 0.7 eV, and the standard errors leave that out.", "A stack has a gap if r²SCAN gives it over 0.3 eV at its one k-point. The others are averaged in, and the mean is unsound if they are the majority.", "By our own rule, a cell is partly crystallised if its cations' strongest Bragg peak is over half a perfect crystal's. Glassy ones have 0.15 to 0.4 of it, and some lie between.", "The hybrid's gaps of these glasses can miss those of real films by about 2 eV either way. Silica's is 9.9 eV against a measured 8.9 (Afanas'ev and Stesmans, 2000)."], "this_stack": {"electron_barrier_ev": 0.439, "hole_barrier_ev": 3.034, "r2scan_gap_at_one_k_point_ev": 0.819}, "mean_of_all_stacks": {"electron_barrier_ev": 0.581, "hole_barrier_ev": 2.89, "percent_with_a_gap": 90.0}, "partly_crystallised": false, "strongest_bragg_peak_of_the_cations": 0.195, "mean_atom_of_the_channel_faces": {"bonds_to_insulator_anions": 2.0, "bonds_to_insulator_cations": 0.062, "bonds_along_the_face": 0.0, "share_with_under_four_bonds": 0.0}, "largest_force_left_ev_angstrom": 0.041, "quench_ps": 14.4, "structure_from_learned_potential": {"lattice_angstrom": [[11.229, 0.0, 0.0], [0.0, 11.229, 0.0], [0.0, 0.0, 33.648]], "sites_fractional": [["Ge", 0.017, 0.9628, 0.4184], ["Ge", 0.272, 0.2699, 0.4164], ["Ge", 0.9939, 0.5053, 0.4067], ["Ge", 0.2729, 0.7411, 0.4071], ["Ge", 0.456, 0.9772, 0.4204], ["Ge", 0.8091, 0.2714, 0.424], ["Ge", 0.4888, 0.4728, 0.4216], ["Ge", 0.7764, 0.7764, 0.4218], ["Ge", 0.3711, 0.1237, 0.3739], ["Ge", 0.3967, 0.6085, 0.3715], ["Ge", 0.8929, 0.1154, 0.3803], ["Ge", 0.8659, 0.6396, 0.3717], ["Si", 0.1379, 0.3813, 0.374], ["Si", 0.1364, 0.864, 0.3702], ["Si", 0.6368, 0.366, 0.3816], ["Si", 0.6266, 0.8852, 0.3822], ["Si", 0.2491, 1.0, 0.3327], ["Si", 0.2552, 0.5016, 0.3327], ["Si", 0.7528, 0.0022, 0.3381], ["Si", 0.7438, 0.4969, 0.3361], ["Ge", 0.0062, 0.2512, 0.3357], ["Ge", 0.0009, 0.7533, 0.3313], ["Ge", 0.5076, 0.252, 0.3363], ["Ge", 0.5121, 0.756, 0.3356], ["Ge", 0.1264, 0.1236, 0.292], ["Ge", 0.3736, 0.3764, 0.292], ["Ge", 0.1264, 0.6236, 0.292], ["Ge", 0.3736, 0.8764, 0.292], ["Ge", 0.6264, 0.1236, 0.292], ["Ge", 0.8736, 0.3764, 0.292], ["Ge", 0.6264, 0.6236, 0.292], ["Ge", 0.8736, 0.8764, 0.292], ["Ge", 0.0014, 0.9986, 0.2494], ["Ge", 0.2486, 0.2514, 0.2494], ["Ge", 0.0014, 0.4986, 0.2494], ["Ge", 0.2486, 0.7514, 0.2494], ["Ge", 0.5014, 0.9986, 0.2494], ["Ge", 0.7486, 0.2514, 0.2494], ["Ge", 0.5014, 0.4986, 0.2494], ["Ge", 0.7486, 0.7514, 0.2494], ["Ge", 0.3736, 0.1236, 0.2077], ["Ge", 0.3736, 0.6236, 0.2077], ["Ge", 0.8736, 0.1236, 0.2077], ["Ge", 0.8736, 0.6236, 0.2077], ["Si", 0.1264, 0.3764, 0.2076], ["Si", 0.1264, 0.8764, 0.2076], ["Si", 0.6264, 0.3764, 0.2076], ["Si", 0.6264, 0.8764, 0.2076], ["Si", 0.2486, 0.9986, 0.1669], ["Si", 0.2486, 0.4986, 0.1669], ["Si", 0.7486, 0.9986, 0.1669], ["Si", 0.7486, 0.4986, 0.1669], ["Ge", 0.0014, 0.2514, 0.1669], ["Ge", 0.0014, 0.7514, 0.1669], ["Ge", 0.5014, 0.2514, 0.1669], ["Ge", 0.5014, 0.7514, 0.1669], ["Ge", 0.1264, 0.1236, 0.1251], ["Ge", 0.3736, 0.3764, 0.1251], ["Ge", 0.1264, 0.6236, 0.1251], ["Ge", 0.3736, 0.8764, 0.1251], ["Ge", 0.6264, 0.1236, 0.1251], ["Ge", 0.8736, 0.3764, 0.1251], ["Ge", 0.6264, 0.6236, 0.1251], ["Ge", 0.8736, 0.8764, 0.1251], ["Ge", 0.003, 0.9987, 0.0798], ["Ge", 0.2488, 0.2498, 0.0812], ["Ge", 0.9964, 0.5018, 0.0841], ["Ge", 0.2479, 0.755, 0.0839], ["Ge", 0.5045, 0.9966, 0.081], ["Ge", 0.751, 0.2521, 0.0818], ["Ge", 0.5025, 0.5032, 0.0815], ["Ge", 0.7475, 0.7539, 0.0789], ["Ge", 0.3772, 0.1219, 0.0394], ["Ge", 0.3797, 0.6409, 0.0426], ["Ge", 0.8758, 0.1269, 0.0383], ["Ge", 0.8808, 0.625, 0.0394], ["Si", 0.1211, 0.3827, 0.0439], ["Si", 0.1336, 0.8734, 0.0393], ["Si", 0.6383, 0.3903, 0.0408], ["Si", 0.6272, 0.8819, 0.0345], ["Si", 0.265, 0.9832, 0.9976], ["Si", 0.2445, 0.5164, 0.0104], ["Si", 0.7444, 0.0212, 0.9949], ["Si", 0.7725, 0.4946, 0.9965], ["Ge", 0.9783, 0.2845, 0.9978], ["Ge", 0.0398, 0.716, 0.9979], ["Ge", 0.5367, 0.2372, 0.0044], ["Ge", 0.4644, 0.7852, 0.9923], ["O", 0.0049, 0.3505, 0.6344], ["O", 0.2115, 0.1952, 0.4572], ["O", 0.1737, 0.0544, 0.5282], ["Ga", 0.6742, 0.7391, 0.5245], ["O", 0.8421, 0.7164, 0.5491], ["Ga", 0.1352, 0.1945, 0.5541], ["O", 0.9904, 0.697, 0.6389], ["Ti", 0.5413, 0.5176, 0.8015], ["O", 0.1781, 0.0722, 0.9724], ["Ga", 0.443, 0.8656, 0.8191], ["Ga", 0.9184, 0.3487, 0.5873], ["O", 0.4555, 0.3411, 0.686], ["O", 0.5235, 0.6658, 0.7006], ["Ga", 0.0727, 0.2112, 0.6524], ["O", 0.1141, 0.9592, 0.4625], ["Ga", 0.9586, 0.6998, 0.6939], ["O", 0.6023, 0.8431, 0.833], ["N", 0.8451, 0.9139, 0.6012], ["O", 0.4412, 0.0834, 0.5514], ["O", 0.3795, 0.3674, 0.4371], ["O", 0.995, 0.5435, 0.4582], ["O", 0.4931, 0.2729, 0.9498], ["O", 0.1303, 0.4551, 0.5088], ["Ti", 0.7205, 0.7189, 0.8392], ["O", 0.3876, 0.2923, 0.84], ["O", 0.8423, 0.7191, 0.7289], ["O", 0.8684, 0.3004, 0.7287], ["O", 0.2562, 0.2736, 0.9132], ["O", 0.7911, 0.9014, 0.6766], ["Ga", 0.4713, 0.072, 0.6061], ["Ga", 0.6591, 0.9362, 0.877], ["N", 0.3696, 0.7901, 0.7758], ["O", 0.8183, 0.9642, 0.9587], ["Ga", 0.2743, 0.7699, 0.5604], ["O", 0.0746, 0.6443, 0.8462], ["Ga", 0.1674, 0.5777, 0.7171], ["Ga", 0.1839, 0.8944, 0.697], ["N", 0.9899, 0.2715, 0.5436], ["O", 0.3417, 0.8445, 0.6878], ["O", 0.1886, 0.5131, 0.6084], ["O", 0.0545, 0.1689, 0.8822], ["O", 0.931, 0.5186, 0.5907], ["Ga", 0.5418, 0.6312, 0.5982], ["Ti", 0.4597, 0.5183, 0.701], ["O", 0.3666, 0.225, 0.7566], ["Ga", 0.6523, 0.2607, 0.5597], ["O", 0.3221, 0.979, 0.6157], ["O", 0.5818, 0.6144, 0.8795], ["N", 0.3573, 0.894, 0.9695], ["N", 0.1087, 0.8471, 0.5704], ["N", 0.3136, 0.5035, 0.9035], ["O", 0.8108, 0.9802, 0.7592], ["Ti", 0.3503, 0.225, 0.7035], ["Ga", 0.4251, 0.2556, 0.5505], ["N", 0.8834, 0.2667, 0.4714], ["Ti", 0.8086, 0.4406, 0.8291], ["Ga", 0.2514, 0.0521, 0.4793], ["O", 0.22, 0.6356, 0.5357], ["Ga", 0.1133, 0.0103, 0.7809], ["Ga", 0.0756, 0.2046, 0.8293], ["Ti", 0.9991, 0.3324, 0.898], ["O", 0.8958, 0.873, 0.4349], ["O", 0.0359, 0.4794, 0.9125], ["O", 0.2017, 0.2378, 0.6828], ["Ga", 0.9296, 0.4417, 0.7324], ["O", 0.9152, 0.9962, 0.5189], ["O", 0.3628, 0.8527, 0.4295], ["O", 0.8108, 0.5804, 0.852], ["N", 0.1141, 0.3679, 0.8416], ["Ga", 0.1403, 0.6181, 0.4871], ["O", 0.033, 0.7474, 0.4963], ["Ga", 0.9109, 0.9853, 0.6496], ["Ga", 0.1667, 0.5548, 0.9287], ["O", 0.8733, 0.4019, 0.4028], ["Ti", 0.2368, 0.4739, 0.5533], ["Ti", 0.3658, 0.1653, 0.8068], ["O", 0.3913, 0.4876, 0.5495], ["N", 0.528, 0.0053, 0.9014], ["N", 0.5237, 0.2339, 0.6018], ["Ga", 0.7033, 0.8539, 0.6294], ["Ti", 0.4232, 0.6349, 0.8789], ["O", 0.6789, 0.1274, 0.6924], ["Ga", 0.212, 0.747, 0.7757], ["O", 0.5881, 0.8908, 0.7255], ["O", 0.2647, 0.2943, 0.5561], ["O", 0.383, 0.7998, 0.8714], ["Ga", 0.4529, 0.7868, 0.7281], ["O", 0.7549, 0.1359, 0.5487], ["Ti", 0.0054, 0.7892, 0.8419], ["Ga", 0.8803, 0.8485, 0.925], ["O", 0.4269, 0.0911, 0.6873], ["N", 0.5502, 0.3134, 0.5193], ["N", 0.0163, 0.5342, 0.6964], ["Ga", 0.7754, 0.9699, 0.5514], ["Ga", 0.0774, 0.512, 0.8141], ["O", 0.7577, 0.3745, 0.5782], ["Ga", 0.7594, 0.8581, 0.7302], ["Ga", 0.7837, 0.5413, 0.5636], ["Ga", 0.3861, 0.9226, 0.913], ["O", 0.406, 0.5683, 0.8314], ["O", 0.3505, 0.8567, 0.5235], ["O", 0.9829, 0.0909, 0.8029], ["O", 0.9771, 0.7474, 0.9518], ["Ga", 0.365, 0.3726, 0.9393], ["O", 0.5017, 0.7136, 0.946], ["O", 0.4224, 0.0323, 0.4713], ["N", 0.7405, 0.7925, 0.8985], ["N", 0.3027, 0.5545, 0.6891], ["O", 0.1243, 0.752, 0.7204], ["O", 0.2213, 0.6394, 0.442], ["O", 0.8574, 0.5058, 0.5145], ["Ga", 0.1595, 0.9715, 0.6055], ["O", 0.489, 0.5059, 0.6339], ["O", 0.53, 0.5437, 0.4655], ["N", 0.6452, 0.1306, 0.9806], ["O", 0.1704, 0.0125, 0.7322], ["O", 0.6581, 0.406, 0.8155], ["O", 0.8665, 0.338, 0.867], ["O", 0.7562, 0.7138, 0.4718], ["N", 0.6362, 0.8963, 0.5308], ["Ga", 0.3224, 0.5764, 0.6342], ["N", 0.161, 0.6096, 0.9802], ["Ga", 0.0301, 0.5225, 0.6354], ["O", 0.6402, 0.642, 0.797], ["Ga", 0.7925, 0.2433, 0.6853], ["O", 0.1113, 0.8552, 0.8025], ["Ga", 0.5645, 0.1261, 0.9328], ["O", 0.9212, 0.1435, 0.663], ["O", 0.995, 0.8755, 0.8847], ["Ga", 0.8866, 0.1628, 0.5147], ["O", 0.672, 0.7002, 0.6209], ["O", 0.1695, 0.5828, 0.7732], ["Ti", 0.5715, 0.0187, 0.6891], ["N", 0.3816, 0.7132, 0.6049], ["O", 0.4397, 0.0282, 0.8141], ["O", 0.7668, 0.0393, 0.8557], ["O", 0.7111, 0.3601, 0.6601], ["O", 0.8527, 0.8067, 0.8207], ["O", 0.4815, 0.4833, 0.7541], ["N", 0.5557, 0.945, 0.6354], ["Ga", 0.4092, 0.8499, 0.6371], ["Ga", 0.2706, 0.3755, 0.8645], ["O", 0.0791, 0.9369, 0.6552], ["O", 0.7106, 0.5631, 0.9603], ["O", 0.1121, 0.1291, 0.6053], ["Ga", 0.0609, 0.9104, 0.5165], ["Ga", 0.4803, 0.9522, 0.5206], ["Ga", 0.8349, 0.0052, 0.81], ["Ga", 0.6531, 0.6767, 0.9271], ["Ga", 0.9725, 0.3927, 0.4986], ["Ga", 0.9544, 0.7803, 0.5899], ["O", 0.3311, 0.4201, 0.9885], ["O", 0.8641, 0.3903, 0.9825], ["O", 0.0236, 0.2514, 0.9482], ["O", 0.2065, 0.1196, 0.8104], ["Ga", 0.8973, 0.6565, 0.4957], ["O", 0.9324, 0.4698, 0.7875], ["Ti", 0.1707, 0.1313, 0.9208], ["N", 0.6219, 0.593, 0.5481], ["Ga", 0.5327, 0.4779, 0.5159], ["Ga", 0.5608, 0.3436, 0.6418], ["O", 0.2604, 0.0226, 0.8988]]}, "structure_after_r2scan": {"lattice_angstrom": [[11.229, 0.0, 0.0], [0.0, 11.229, 0.0], [0.0, 0.0, 33.648]], "sites_fractional": [["Ge", 0.0063, 0.9595, 0.4166], ["Ge", 0.2637, 0.2692, 0.4157], ["Ge", 0.9852, 0.5021, 0.4057], ["Ge", 0.2656, 0.7347, 0.4077], ["Ge", 0.4438, 0.9724, 0.4201], ["Ge", 0.7994, 0.2671, 0.4212], ["Ge", 0.4817, 0.4695, 0.4204], ["Ge", 0.7678, 0.7765, 0.4204], ["Ge", 0.3632, 0.1214, 0.374], ["Ge", 0.3911, 0.6069, 0.3714], ["Ge", 0.8893, 0.1151, 0.3791], ["Ge", 0.8611, 0.6395, 0.3714], ["Si", 0.1336, 0.3829, 0.374], ["Si", 0.1319, 0.8603, 0.3711], ["Si", 0.6308, 0.3633, 0.382], ["Si", 0.6196, 0.8855, 0.3824], ["Si", 0.2448, 0.996, 0.3325], ["Si", 0.2528, 0.4998, 0.332], ["Si", 0.7505, 0.9999, 0.3374], ["Si", 0.7412, 0.494, 0.336], ["Ge", 0.005, 0.2512, 0.3352], ["Ge", 0.9984, 0.7512, 0.331], ["Ge", 0.5039, 0.249, 0.3362], ["Ge", 0.5082, 0.7544, 0.3354], ["Ge", 0.1264, 0.1236, 0.292], ["Ge", 0.3736, 0.3764, 0.292], ["Ge", 0.1264, 0.6236, 0.292], ["Ge", 0.3736, 0.8764, 0.292], ["Ge", 0.6264, 0.1236, 0.292], ["Ge", 0.8736, 0.3764, 0.292], ["Ge", 0.6264, 0.6236, 0.292], ["Ge", 0.8736, 0.8764, 0.292], ["Ge", 0.0014, 0.9986, 0.2494], ["Ge", 0.2486, 0.2514, 0.2494], ["Ge", 0.0014, 0.4986, 0.2494], ["Ge", 0.2486, 0.7514, 0.2494], ["Ge", 0.5014, 0.9986, 0.2494], ["Ge", 0.7486, 0.2514, 0.2494], ["Ge", 0.5014, 0.4986, 0.2494], ["Ge", 0.7486, 0.7514, 0.2494], ["Ge", 0.3736, 0.1236, 0.2077], ["Ge", 0.3736, 0.6236, 0.2077], ["Ge", 0.8736, 0.1236, 0.2077], ["Ge", 0.8736, 0.6236, 0.2077], ["Si", 0.1264, 0.3764, 0.2076], ["Si", 0.1264, 0.8764, 0.2076], ["Si", 0.6264, 0.3764, 0.2076], ["Si", 0.6264, 0.8764, 0.2076], ["Si", 0.2486, 0.9986, 0.1669], ["Si", 0.2486, 0.4986, 0.1669], ["Si", 0.7486, 0.9986, 0.1669], ["Si", 0.7486, 0.4986, 0.1669], ["Ge", 0.0014, 0.2514, 0.1669], ["Ge", 0.0014, 0.7514, 0.1669], ["Ge", 0.5014, 0.2514, 0.1669], ["Ge", 0.5014, 0.7514, 0.1669], ["Ge", 0.1264, 0.1236, 0.1251], ["Ge", 0.3736, 0.3764, 0.1251], ["Ge", 0.1264, 0.6236, 0.1251], ["Ge", 0.3736, 0.8764, 0.1251], ["Ge", 0.6264, 0.1236, 0.1251], ["Ge", 0.8736, 0.3764, 0.1251], ["Ge", 0.6264, 0.6236, 0.1251], ["Ge", 0.8736, 0.8764, 0.1251], ["Ge", 0.0002, 0.9994, 0.0804], ["Ge", 0.2465, 0.2508, 0.0817], ["Ge", 0.9943, 0.5022, 0.0843], ["Ge", 0.2459, 0.7556, 0.0842], ["Ge", 0.502, 0.9982, 0.0812], ["Ge", 0.749, 0.2523, 0.0817], ["Ge", 0.5003, 0.504, 0.0819], ["Ge", 0.7454, 0.7539, 0.0795], ["Ge", 0.3709, 0.1213, 0.0395], ["Ge", 0.3735, 0.6374, 0.0426], ["Ge", 0.8707, 0.1242, 0.0377], ["Ge", 0.875, 0.6233, 0.0395], ["Si", 0.1166, 0.3808, 0.0437], ["Si", 0.1271, 0.8719, 0.0396], ["Si", 0.6318, 0.3882, 0.0403], ["Si", 0.6219, 0.8794, 0.0347], ["Si", 0.2574, 0.9827, 0.999], ["Si", 0.2366, 0.5159, 0.0099], ["Si", 0.7348, 0.0184, 0.9951], ["Si", 0.766, 0.4913, 0.9973], ["Ge", 0.9714, 0.2834, 0.9987], ["Ge", 0.0318, 0.7158, 0.998], ["Ge", 0.5291, 0.2345, 0.0046], ["Ge", 0.456, 0.7832, 0.9935], ["O", 0.9817, 0.3432, 0.6339], ["O", 0.1983, 0.1981, 0.4568], ["O", 0.1567, 0.0516, 0.5274], ["Ga", 0.656, 0.733, 0.5221], ["O", 0.8239, 0.7098, 0.5483], ["Ga", 0.1153, 0.1901, 0.5535], ["O", 0.9685, 0.6904, 0.6379], ["Ti", 0.5253, 0.5105, 0.8002], ["O", 0.1715, 0.0724, 0.9734], ["Ga", 0.42, 0.856, 0.8199], ["Ga", 0.898, 0.3432, 0.5861], ["O", 0.4327, 0.3328, 0.685], ["O", 0.5011, 0.6589, 0.7004], ["Ga", 0.0506, 0.2047, 0.6515], ["O", 0.1004, 0.9579, 0.4617], ["Ga", 0.9374, 0.6918, 0.6926], ["O", 0.5798, 0.8322, 0.8338], ["N", 0.8234, 0.908, 0.6001], ["O", 0.4204, 0.0755, 0.5508], ["O", 0.3735, 0.3634, 0.4365], ["O", 0.9813, 0.5395, 0.4578], ["O", 0.4781, 0.2639, 0.9498], ["O", 0.1138, 0.4464, 0.508], ["Ti", 0.7005, 0.7109, 0.8402], ["O", 0.3627, 0.283, 0.8383], ["O", 0.8207, 0.7098, 0.7276], ["O", 0.8446, 0.2945, 0.7276], ["O", 0.2421, 0.2643, 0.9126], ["O", 0.7709, 0.8922, 0.6755], ["Ga", 0.4499, 0.0639, 0.6053], ["Ga", 0.6392, 0.9277, 0.8775], ["N", 0.3468, 0.7821, 0.7758], ["O", 0.803, 0.9624, 0.9573], ["Ga", 0.2519, 0.7624, 0.5605], ["O", 0.053, 0.6359, 0.8456], ["Ga", 0.1454, 0.5694, 0.7166], ["Ga", 0.1619, 0.8868, 0.696], ["N", 0.9701, 0.2661, 0.5429], ["O", 0.3197, 0.8364, 0.6874], ["O", 0.1683, 0.504, 0.6087], ["O", 0.0359, 0.1631, 0.8829], ["O", 0.9115, 0.512, 0.5897], ["Ga", 0.5202, 0.6254, 0.5965], ["Ti", 0.4403, 0.511, 0.7003], ["O", 0.344, 0.215, 0.7553], ["Ga", 0.6325, 0.2548, 0.5588], ["O", 0.3012, 0.971, 0.6154], ["O", 0.5662, 0.6066, 0.8805], ["N", 0.3473, 0.8912, 0.9709], ["N", 0.0876, 0.8437, 0.5694], ["N", 0.2974, 0.4947, 0.9019], ["O", 0.7884, 0.9688, 0.7585], ["Ti", 0.328, 0.2174, 0.7024], ["Ga", 0.4042, 0.2473, 0.55], ["N", 0.8656, 0.2619, 0.4705], ["Ti", 0.7887, 0.433, 0.8293], ["Ga", 0.2332, 0.0544, 0.4783], ["O", 0.1904, 0.6299, 0.537], ["Ga", 0.0891, 0.0025, 0.7802], ["Ga", 0.0526, 0.1949, 0.8298], ["Ti", 0.9812, 0.3259, 0.8988], ["O", 0.8829, 0.8762, 0.4348], ["O", 0.0254, 0.4711, 0.9125], ["O", 0.1782, 0.2314, 0.6829], ["Ga", 0.9067, 0.4354, 0.7317], ["O", 0.8973, 0.9914, 0.5183], ["O", 0.3636, 0.8407, 0.4298], ["O", 0.7926, 0.5742, 0.8518], ["N", 0.0919, 0.3586, 0.8418], ["Ga", 0.1232, 0.613, 0.4863], ["O", 0.016, 0.7444, 0.4947], ["Ga", 0.8897, 0.9776, 0.6484], ["Ga", 0.1542, 0.5501, 0.929], ["O", 0.8671, 0.3979, 0.4019], ["Ti", 0.2157, 0.4673, 0.5525], ["Ti", 0.3424, 0.1559, 0.8058], ["O", 0.3692, 0.4869, 0.5471], ["N", 0.5095, 0.9965, 0.9022], ["N", 0.5041, 0.2254, 0.6011], ["Ga", 0.6824, 0.8467, 0.6279], ["Ti", 0.4072, 0.6253, 0.8785], ["O", 0.6581, 0.118, 0.6901], ["Ga", 0.1886, 0.7393, 0.7748], ["O", 0.566, 0.8831, 0.7246], ["O", 0.2455, 0.2892, 0.5568], ["O", 0.3635, 0.7895, 0.8722], ["Ga", 0.4299, 0.7799, 0.7281], ["O", 0.7355, 0.1304, 0.5477], ["Ti", 0.9849, 0.7816, 0.8414], ["Ga", 0.8643, 0.843, 0.9251], ["O", 0.4044, 0.0831, 0.6861], ["N", 0.5283, 0.3086, 0.5196], ["N", 0.9944, 0.5268, 0.6955], ["Ga", 0.7558, 0.9647, 0.5498], ["Ga", 0.0561, 0.5025, 0.8141], ["O", 0.7372, 0.3688, 0.5776], ["Ga", 0.7373, 0.8487, 0.7285], ["Ga", 0.7643, 0.5354, 0.562], ["Ga", 0.3682, 0.9139, 0.9141], ["O", 0.3934, 0.5629, 0.8304], ["O", 0.3336, 0.8449, 0.5241], ["O", 0.9589, 0.081, 0.8034], ["O", 0.9661, 0.7472, 0.952], ["Ga", 0.3515, 0.3637, 0.9384], ["O", 0.4896, 0.7098, 0.9471], ["O", 0.403, 0.0266, 0.4711], ["N", 0.7243, 0.7854, 0.8984], ["N", 0.2821, 0.5457, 0.6894], ["O", 0.1024, 0.7437, 0.7193], ["O", 0.2138, 0.6349, 0.4434], ["O", 0.8404, 0.5011, 0.5134], ["Ga", 0.1389, 0.9661, 0.6046], ["O", 0.4676, 0.4987, 0.6326], ["O", 0.5176, 0.5414, 0.4651], ["N", 0.6344, 0.1262, 0.9807], ["O", 0.1469, 0.003, 0.7317], ["O", 0.638, 0.3978, 0.816], ["O", 0.8471, 0.3343, 0.8678], ["O", 0.7427, 0.7118, 0.4704], ["N", 0.6159, 0.8897, 0.5301], ["Ga", 0.302, 0.5678, 0.6341], ["N", 0.1512, 0.6083, 0.9799], ["Ga", 0.0096, 0.5149, 0.6344], ["O", 0.6215, 0.6352, 0.7962], ["Ga", 0.771, 0.2355, 0.6839], ["O", 0.0883, 0.8469, 0.8015], ["Ga", 0.5488, 0.1158, 0.9342], ["O", 0.8995, 0.1356, 0.6623], ["O", 0.9758, 0.8697, 0.8836], ["Ga", 0.868, 0.1579, 0.5134], ["O", 0.6476, 0.6936, 0.621], ["O", 0.1468, 0.5745, 0.7727], ["Ti", 0.5487, 0.0107, 0.6882], ["N", 0.3595, 0.705, 0.6048], ["O", 0.4156, 0.0186, 0.8142], ["O", 0.7425, 0.0314, 0.8545], ["O", 0.6871, 0.3537, 0.6605], ["O", 0.831, 0.7999, 0.8209], ["O", 0.4642, 0.4737, 0.7527], ["N", 0.5343, 0.9371, 0.6346], ["Ga", 0.3881, 0.842, 0.6366], ["Ga", 0.2484, 0.3661, 0.8645], ["O", 0.0577, 0.9304, 0.6543], ["O", 0.7043, 0.5598, 0.9607], ["O", 0.0929, 0.1239, 0.6047], ["Ga", 0.0433, 0.9064, 0.5149], ["Ga", 0.4591, 0.9445, 0.5196], ["Ga", 0.8113, 0.9939, 0.8094], ["Ga", 0.6386, 0.67, 0.9279], ["Ga", 0.9546, 0.3872, 0.4971], ["Ga", 0.9339, 0.7755, 0.5883], ["O", 0.3213, 0.4223, 0.9862], ["O", 0.8582, 0.3883, 0.9825], ["O", 0.0119, 0.2451, 0.9486], ["O", 0.1827, 0.1117, 0.8096], ["Ga", 0.8813, 0.6515, 0.4945], ["O", 0.9109, 0.4599, 0.7872], ["Ti", 0.1545, 0.1233, 0.9214], ["N", 0.603, 0.5878, 0.547], ["Ga", 0.5122, 0.4728, 0.5146], ["Ga", 0.5383, 0.3367, 0.6409], ["O", 0.2407, 0.0118, 0.8994]]}, "definitions": "The barrier for holes is the channel's valence edge less the insulator's, and that for electrons is the insulator's conduction edge less the channel's. By our own rule, the glass's valence edge passes over one filled level for every 20 anions, which in oxides usually puts it 0.2 to 0.7 eV under the highest, and with nitrogen can put it further. Its conduction edge passes over up to as many empty levels that are spread over fewer than ten atoms.", "run_times": ["r²SCAN and HSE06 on the channel's crystal in our DFT code (8 atoms): 227 s on 16 vCPUs (AMD EPYC).", "melt, quench and vibrations of the glass with PET-MAD, 6 runs (123 atoms): 2,205 to 3,035 s each on 4 vCPUs (AMD EPYC).", "r²SCAN relaxation of the glass in our DFT code, 6 runs (123 atoms): 176 to 887 s each on 16 vCPUs (AMD EPYC, Intel Xeon).", "levels of the glass in our DFT code, once with HSE06 and twice with dielectric-dependent PBE0, 6 runs (123 atoms): 501 to 968 s each on 16 vCPUs (AMD EPYC, Intel Xeon).", "melt and quench of the insulator on the channel with PET-MAD, 10 runs (250 atoms): 577 to 1,654 s each on 16 vCPUs (AMD EPYC, Intel Xeon).", "r²SCAN relaxation of the stack in our DFT code, 10 runs (250 atoms): 303 to 751 s each on 16 vCPUs (AMD EPYC, Intel Xeon)."]}